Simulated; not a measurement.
{"formula": "Ti2Ni3PdAl2", "space_group": "P-4m2", "property": "Bader charges", "method": {"name": "r²SCAN, with Bader's analysis of the density", "program": "our DFT code", "known_error": "In our tests on over 100 crystals, our DFT code's and VASP's mean charges of an element differed by 0.01 e in the median, and by about 0.3 e at most, in perchlorates, where our DFT code's match a calculation with all the electrons."}, "notes": ["Sites are numbered by element in the order of the structure's list, and are given only where an element's atoms differ by 0.05 e or more.", "A Bader charge is not an oxidation state: in a salt it's usually smaller, and in an alloy it also counts how the atoms share the space.", "Our own script averages the atoms' charges, and gives any maximum of the density on a bond between two like atoms of a non-metal or metalloid to those atoms.", "Electrons between the atoms, as in an electride, count as an atom's unless the density has a maximum there."], "structure": {"cell": {"a": 4.18, "c": 6.023}, "sites": [["Ti", "2g", 0, 0.5, 0.236], ["Ni", "1a", 0, 0, 0], ["Ni", "1b", 0.5, 0.5, 0], ["Ni", "1c", 0.5, 0.5, 0.5], ["Pd", "1d", 0, 0, 0.5], ["Al", "2g", 0, 0.5, 0.7558]], "relaxed_in": "r²SCAN", "starting_structure": "a calculated one from the Open Quantum Materials Database"}, "values": {"mean_charges_e": {"Ti": 1.44, "Ni": -1.36, "Pd": -1.84, "Al": 1.52}, "charges_of_unlike_sites_e": {"Ni1": -1.43, "Ni2": -1.49, "Ni3": -1.14}, "mean_basin_volumes_Å3": {"Ti": 9.5, "Ni": 16.6, "Pd": 21.1, "Al": 7.6}}, "ground_state": {"method": "r²SCAN", "program": "our DFT code", "energy_above_hull_meV_per_atom": 22, "magnetic_order": "none"}, "run_times": {"this_property": ["Our DFT code, r²SCAN single point with Bader charges (8 atoms, 810 k-points): 33 s on 4 vCPUs (AMD EPYC)."]}}